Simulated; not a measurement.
{"step": "NHNH* → NHN* + H*", "face": "Rh(100)", "about": "Part of a network of reactions for the thermal atomic layer deposition of Rh on itself. The slab was cut from the crystal at rev-vdW-DF2's lattice (a = 3.811 Å), and is 7.6 Å thick, with its lowest 60% of atoms held. In rev-vdW-DF2 its surface energy is 14% above that of the lowest face that was tried, (111). In rev-vdW-DF2's tests of this slab with Cl, CO and an adatom, a finer k-mesh than the energies' moved an energy of adsorption by up to 0.01 eV (0.6%), a wider cell (where the site was the same) by 0.007 eV (0.4%), and more held layers by 0.02 eV (1.1%), where the percentages are of those energies' mean size.", "method": "Plane-wave PAW DFT in our DFT code. rev-vdW-DF2 made the structures and vibrations, from starts that learned potentials proposed, and r²SCAN+rVV10, optB88-vdW and RPBE are single points on those structures. optB88-vdW is close kin to rev-vdW-DF2, so their agreement shows little, and RPBE has no dispersion, so it binds large fragments too weakly. A star marks what is adsorbed. Each fragment is alone in its cell on a clean face, where a film that grows is crowded and rough. Energies are electronic, with no zero-point energy unless they say so. The slab is Rh80, with its lowest 48 atoms held, in a cell of 1.16 nm² by 22.5 Å, with a dipole correction. Its k-mesh is 2×2 shifted for structures and 3×3 for energies, which are extrapolated from a Gaussian smearing of 0.2 eV. Each energy had a search for lower electronic states. rev-vdW-DF2's also tested for a magnet, and the other methods have spin only where it found one. Wavenumbers are with the slab held still, so by the reduced mass the stretch of a bond to one of its atoms is too low, by up to about half where that atom is much the lighter. Reactants and products are each at their lowest found, and apart, from runs that aren't among those timed here. Free molecules and solids were relaxed in rev-vdW-DF2 too, in cells and meshes of their own, and each method has one cutoff for them and the slab. Atoms count as bonded within 1.22 times the sum of their covalent radii plus 0.1 Å, and hollows of different stacking aren't told apart.", "search": "The learned potential PET-MAD began 18 scans and 40 guesses with the bonds half made, and refined the lowest, which it also tried at 24 other places. Another learned potential climbed from 32 copies of the lowest tops. DFT tried 1 of the lowest paths, and a lower one may exist. Moves between sites and conformers are taken to be faster than the step. One calculator jumped between all these structures, which is the likely cause of any warning on its trajectory's energy.", "known_errors": ["Against 15 barriers of small molecules on Ru, Rh, Ir and NiAl, derived from measurements (three are those of functionals that match molecular beams, one of them RPBE), the mean absolute error was 0.41 eV (46% of the mean size) in rev-vdW-DF2, 0.50 (55%) in r²SCAN+rVV10, 0.35 (39%) in optB88-vdW and 0.16 (18%) in RPBE. On average rev-vdW-DF2 put the 7 from the gas 0.56 eV (77%) too low, the 5 splittings on the surface 0.29 eV (31%) too low and the 3 recombinations 0.28 eV (22%) too high. In rev-vdW-DF2, 29 differences between them of over 0.2 eV (0.87 on average) were 58% off, and 86% had the right sign. So rev-vdW-DF2 missed our pass mark (0.2 eV and 25%, with differences under 50% off and 85% right in sign). RPBE met it. Trends between faces are barely tested. No measured case had a halogen, a precursor or a large ligand, or was on Mo or a silicide.", "A random 162 steps were searched again on PET-MAD alone, about three times as hard and from another seed. In rev-vdW-DF2 its top was over 0.1 eV lower (about 14% of a typical barrier) in 24, and that much higher in 11. Only 10 of the lower ones were converged saddles that lead to the products, and those were at most 0.5 eV lower.", "As a test of the program alone, VASP made r²SCAN+rVV10 single points on the same structures for 1099 steps of smaller fragments without spin. Its barriers differed from our DFT code's by a mean 0.004 eV (0.6% of their mean size), and by at most 0.03."], "outcome": "The top is a saddle that was converged on DFT's forces, with a negative curvature along its mode. DFT relaxations from its two sides gave the structures before and after it. Those could stop at 0.05 eV/Å, so either may be a shelf and no true minimum.", "top_above_the_reactants_eV": {"rev-vdW-DF2": 1.14, "r²SCAN+rVV10": 1.18, "optB88-vdW": 1.18, "RPBE": 1.14, "range": "0.04 eV, 3% of their mean size (0.04 eV without RPBE)"}, "top_above_the_free_molecule_eV": {"rev-vdW-DF2": -1.99, "r²SCAN+rVV10": -2.29, "optB88-vdW": -1.87, "RPBE": -0.97, "range": "1.32 eV, 74% of their mean size (0.42 eV without RPBE)", "signs": "agree"}, "reaction_energy_eV": {"rev-vdW-DF2": 0.11, "r²SCAN+rVV10": 0.07, "optB88-vdW": 0.13, "RPBE": 0.11, "range": "0.06 eV, 57% of their mean size (0.06 eV without RPBE)", "signs": "agree"}, "rates": {"about": "By transition-state theory, at kT/h over the highest in free energy of the top and the two sides, with no tunnelling, diffusion or count of equivalent paths. Where two fragments meet, a constant is per site, and is to be multiplied by both coverages. The adsorbate's atoms vibrate harmonically on a rigid slab, with imaginary modes and those under 50 cm⁻¹ raised to that, which understates the entropy of what is loosely bound.", "°C": [200, 300, 400], "forward": {"rev-vdW-DF2_zero_point_change_to_the_top_eV": -0.19, "rev-vdW-DF2_prefactor_over_the_top_at_300_°C_per_s": "1.4e+13", "log10_rate_constant_per_s": {"rev-vdW-DF2": [3.0, 4.9, 6.2], "r²SCAN+rVV10": [2.5, 4.5, 5.8], "optB88-vdW": [2.6, 4.5, 5.9], "RPBE": [3.0, 4.8, 6.2], "range": [0.5, 0.4, 0.4], "range_without_RPBE": [0.5, 0.4, 0.4]}}, "backward": {"rev-vdW-DF2_zero_point_change_to_the_top_eV": -0.02, "rev-vdW-DF2_prefactor_over_the_top_at_300_°C_per_s": "7.7e+12", "log10_rate_constant_per_s": {"rev-vdW-DF2": [2.0, 4.0, 5.3], "r²SCAN+rVV10": [1.1, 3.2, 4.7], "optB88-vdW": [1.9, 3.8, 5.2], "RPBE": [2.0, 4.0, 5.3], "range": [0.9, 0.8, 0.6], "range_without_RPBE": [0.9, 0.8, 0.6]}}, "from_the_gas": {"about": "Of an ideal gas that is trapped at every collision, and then either leaves or takes this step, on 15 sites a nm².", "collisions_per_site_and_s_at_10_Pa": [15000.0, 13000.0, 12000.0], "log10_chance_per_collision": {"rev-vdW-DF2": [0.0, 0.0, 0.0], "r²SCAN+rVV10": [0.0, 0.0, 0.0], "optB88-vdW": [0.0, 0.0, 0.0], "RPBE": [0.0, 0.0, 0.0], "range": [0.0, 0.0, 0.0], "range_without_RPBE": [0.0, 0.0, 0.0]}}}, "in_rev-vdW-DF2": {"apart": {"NHNH*": "N to 2 Rh (×2)", "H*": "H to 2 Rh", "NHN*": "N to 2 Rh (×2)"}, "along_the_path": {"before": {"eV_against_the_top_on_the_structures_mesh": -1.13, "parting_N3–H4_Å": 1.03, "bonded": "N to 2 Rh (×2)"}, "top": {"eV_against_the_top_on_the_structures_mesh": 0.0, "parting_N3–H4_Å": 1.49, "bonded": "N to 2 Rh (×2); H to 1 Rh"}, "after": {"eV_against_the_top_on_the_structures_mesh": -0.98, "parting_N3–H4_Å": 2.97, "bonded": "N to 2 Rh (×2); H to 2 Rh"}}, "at_the_top": {"bonds_to_the_slab_Å": {"N1–Rh(s)": [2.05, 2.07], "N3–Rh(s)": [1.98, 2.1], "H4–Rh(s)": [1.63]}, "own_bonds_Å": {"N1–H2": 1.03, "N1–N3": 1.38}, "bader_charge_e": -0.51, "bader_charges_e": {"N1": -0.6, "H2": 0.4, "N3": -0.44, "H4": 0.13}, "work_function_eV": {"clean": 5.37, "with_it": 5.04}, "d_band_centre_of_the_bonded_atoms_when_clean_eV": -1.69, "largest_move_of_a_slab_atom_Å": 0.14, "wavenumbers_cm-1": "1098i 276 342 388 411 485 576 660 922 1216 1747 3300", "structure_Å": "N1 0.00 0.00 1.44; H2 -0.39 -0.01 2.40; N3 1.38 0.08 1.46; H4 2.07 -1.21 1.75; Rh(s) -0.68 -1.37 0.07; Rh(s) -0.70 1.38 0.08; Rh(s) 2.04 -1.40 0.13; Rh(s) 2.02 1.37 0.11"}}, "notes": ["No barrier was sought between the gas and its adsorbed state."], "run_times": ["a search for a fragment's poses with the learned potential PET-MAD (84 atoms): 294 s on 16 vCPUs (Intel Xeon).", "a search for a step's saddles with the learned potential PET-MAD (84 atoms): 443 s on 16 vCPUs (AMD EPYC).", "rev-vdW-DF2 search for a saddle and its ends in our DFT code, with the learned potential PET-MAD choosing the steps (84 atoms): 658 s on 16 vCPUs (AMD EPYC).", "rev-vdW-DF2 relaxation of a slab in our DFT code (80 atoms): 67 s on 16 vCPUs (Intel Xeon).", "rev-vdW-DF2 single point on a slab in our DFT code, with a search for lower electronic states, 3 runs (80 to 84 atoms): 26 to 1,296 s each on 16 vCPUs (AMD EPYC, Intel Xeon).", "r²SCAN+rVV10 single point on a slab in our DFT code, with a search for lower electronic states, 2 runs (80 to 84 atoms): 188 to 309 s each on 16 vCPUs (AMD EPYC, Intel Xeon).", "optB88-vdW single point on a slab in our DFT code, with a search for lower electronic states, 2 runs (80 to 84 atoms): 98 to 154 s each on 16 vCPUs (Intel Xeon).", "RPBE single point on a slab in our DFT code, with a search for lower electronic states, 2 runs (80 to 84 atoms): 29 to 41 s each on 16 vCPUs (AMD EPYC, Intel Xeon).", "searches for saddles and their ends with a learned potential, and not DFT (84 atoms): 5 s on one shared H100.", "rev-vdW-DF2 force constants of an adsorbate by finite differences in our DFT code (84 atoms): 538 s on 16 vCPUs (AMD EPYC)."]}